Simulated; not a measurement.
{"formula": "Pt", "space_group": "Fm-3m", "property": "sound speeds, the Debye temperature, and rough estimates of the thermal conductivity", "method": {"name": "Christoffel's equation for sound, starting from the crystal as relaxed in AM05", "program": "VASP 6.6.1", "run_in": "AM05", "by_quantity": ["Debye temperature, longitudinal speed of sound, transverse speed of sound: AM05, from the elastic constants"], "in_general": "The elastic constants, from strained cells in the ground state's own method, give the speeds and the Debye temperature. Cahill's model gives the conductivity of a glass, and Slack's formula a rough one for the crystal, with no scattering calculated and the anharmonicity guessed from Poisson's ratio. In our test on 51 measured crystals, with r²SCAN's elastic constants, Slack's was typically off by a factor of 2.6, either way. The ground state's own program gives the stresses. Our own scripts fit the elastic constants to them, and apply the published formulas."}, "structure": {"cell": {"a": 3.908}, "sites": [["Pt", "4a", 0, 0, 0]], "relaxed_in": "AM05", "starting_structure": "a measured one from the Crystallography Open Database"}, "values": {"longitudinal_sound_speed_of_a_polycrystal_in_km/s": 4.17, "shear_sound_speed_of_a_polycrystal_in_km/s": 1.74, "Debye_mean_of_the_sound_speeds_in_km/s": 1.96, "highest_sound_speed_in_any_direction_in_km/s": 4.25, "lowest_sound_speed_in_any_direction_in_km/s": 1.55, "acoustic_impedance_of_a_polycrystal_in_MRayl": 90.6, "Debye_temperature_from_the_elastic_constants_in_K": 238, "least_lattice_thermal_conductivity_at_300_K_by_Cahill's_model_in_W/(m_K)": 0.65, "lattice_thermal_conductivity_at_300_K_by_Slack's_formula_in_W/(m_K)": null}, "notes_on_the_results": {"notes": ["Sound, from the elastic constants by VASP's AM05: in a polycrystal 4.17 km/s lengthwise and 1.74 in shear, from a bulk modulus of 290 GPa, a shear modulus of 65.7 GPa and a density of 21.70 g/cm³. Its acoustic impedance is 90.6 MRayl.", "The three waves' speeds in km/s are 4.07, 1.88 and 1.88 along a. Over all directions they range from 1.55 to 4.25.", "Debye temperature: 238 K, from a mean speed of 1.96 km/s, which is over the single crystal's directions and weights the slowest waves most.", "Cahill's model gives 0.65 W/(m K) at 300 K for the conductivity that its lattice would have as a glass, which is roughly the least that it could have.", "In AM05 it is a metal, whose electrons carry and scatter heat, so Slack's estimate is left out."]}, "run_times": {"this_calculation": ["The learned potential PET-OMat, finite-difference Hessian to precondition DFT's relaxation, 2 runs (1 atom): 1 s each on 4 vCPUs (AMD EPYC).", "VASP, AM05 relaxation in a fixed cell for the elastic constants, 2 runs (1 atom, 29×29×29 k-mesh, 1 step): 68 to 81 s each on 16 vCPUs.", "Together these used 40 vCPU-minutes."]}}